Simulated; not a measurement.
{"material": "amorphous Si₈₈Zr₁₂ oxide", "nominal_atomic_percent": {"O": 66.67, "Si": 29.33, "Zr": 4.0}, "how_its_cells_were_made": "The learned potential PET-MAD-S 1.6 cooled 6 melts of about 99 atoms (starting temperature 4000 to 4500 K) at 88 to 99 K/ps, with its pressure corrected to DFT's, to 45% of their starting temperature, and then to 300 K in a few ps. VASP, in r²SCAN+rVV10 without spin, then relaxed each glass's atoms and volume at 0 K. Springs kept the hot anions from pairing. So fast a quench leaves more disorder than a real glass has, and the composition may really crystallise or unmix.", "cell": "Number 3 of 6. One cell's values scatter about the glass's.", "atoms_in_the_cell": {"O": 66, "Si": 29, "Zr": 4}, "structure": {"method": "A learned potential's quench, last relaxed in r²SCAN+rVV10 by our DFT code.", "cubic_cell_side_angstrom": 11.579, "positions_angstrom": {"O": [[1.42, 1.0, 11.25], [0.81, 10.55, 5.55], [10.45, 10.99, 1.09], [4.26, 5.52, 1.01], [8.01, 2.1, 11.38], [11.04, 5.55, 7.81], [2.44, 9.52, 7.19], [3.23, 3.51, 4.4], [5.14, 9.97, 0.72], [3.53, 0.39, 1.22], [8.07, 5.1, 7.2], [0.82, 4.5, 4.44], [5.94, 6.79, 7.32], [4.89, 5.1, 5.66], [8.82, 7.54, 3.72], [0.09, 10.14, 10.54], [9.61, 9.9, 5.11], [10.2, 5.25, 3.36], [6.5, 5.56, 2.35], [11.12, 9.19, 3.47], [6.18, 2.45, 9.57], [10.32, 7.36, 10.19], [5.84, 3.44, 3.97], [10.43, 2.81, 0.04], [1.82, 3.67, 6.71], [10.01, 6.41, 5.66], [0.86, 3.58, 9.64], [8.61, 9.76, 2.58], [4.22, 3.81, 10.48], [6.04, 7.35, 0.46], [11.41, 5.76, 0.31], [10.94, 2.76, 3.09], [1.31, 7.79, 11.05], [2.26, 3.78, 0.74], [8.02, 10.48, 0.15], [6.34, 9.17, 10.16], [9.26, 3.29, 9.21], [6.29, 4.98, 9.07], [1.4, 10.39, 1.21], [6.04, 1.06, 1.2], [5.29, 0.55, 7.91], [9.99, 0.93, 9.88], [4.88, 0.33, 10.54], [3.49, 7.26, 6.36], [6.44, 4.6, 11.52], [7.91, 5.06, 4.35], [7.26, 11.57, 9.46], [10.98, 8.43, 0.9], [7.59, 3.17, 2.22], [3.07, 0.34, 6.38], [3.82, 5.27, 8.02], [8.86, 9.47, 9.43], [10.16, 8.05, 7.68], [10.18, 3.56, 5.56], [8.04, 7.02, 8.96], [4.76, 2.43, 6.19], [1.31, 1.23, 2.28], [10.96, 0.25, 3.85], [1.16, 1.94, 4.81], [0.96, 0.05, 7.95], [2.63, 5.69, 10.52], [0.84, 7.45, 6.47], [2.26, 7.45, 8.68], [3.3, 2.08, 8.39], [8.46, 0.73, 2.02], [3.93, 8.11, 10.69]], "Si": [[9.37, 2.29, 10.5], [2.6, 7.31, 10.24], [7.5, 1.82, 1.32], [3.36, 4.67, 0.01], [5.89, 0.85, 9.38], [4.94, 0.03, 0.55], [5.34, 8.66, 11.33], [4.68, 3.61, 5.08], [2.25, 7.93, 7.14], [9.18, 6.09, 4.29], [9.34, 7.98, 9.07], [1.93, 0.36, 1.08], [4.53, 6.11, 6.85], [10.96, 6.89, 6.89], [11.55, 9.92, 0.58], [4.08, 1.34, 7.18], [11.38, 7.28, 11.4], [8.88, 10.88, 1.45], [10.88, 4.0, 4.14], [11.12, 10.41, 4.6], [0.31, 1.5, 3.49], [7.63, 10.18, 10.19], [5.85, 3.91, 10.15], [7.1, 6.0, 8.13], [9.48, 9.01, 3.7], [1.79, 3.41, 5.12], [6.99, 4.29, 3.23], [1.82, 10.95, 6.76], [5.86, 5.8, 0.91]], "Zr": [[9.73, 4.13, 7.44], [0.42, 3.93, 11.51], [2.52, 3.86, 8.53], [0.27, 0.32, 9.77]]}}, "density": {"method": "The volume that VASP's r²SCAN+rVV10 gave after the learned potential's quench.", "known_error": "It was 4% from the measured density (root mean square) in 45 oxide glasses and dense films.", "g_per_cm3": 2.39}, "thermal_conductivity": {"method": "Calculated by the harmonic theory of Allen and Feldman, in r²SCAN+rVV10 without spin, by our plane-wave PAW DFT code. That relaxed the cell's atoms again at its volume, to 0.003 eV/Å, and found its force constants by perturbation theory, at 500 eV and Γ. They were interpolated to 4×4×4 wavevectors, with the long-ranged forces of the Born charges. A mode's diffusivity sums its couplings to the others by the heat flux, and we gave that sum's delta function a Gaussian's standard deviation of 1.5 meV, which is four spacings of the lower half of the modes. The modes have Bose–Einstein statistics, and the structure is frozen at every temperature. Anharmonicity, the long free paths of sound waves, any electrons' heat and a film's interfaces are left out.", "known_error": "It usually reads low, and it failed its check on films. For about 55 bulk oxide glasses at room temperature, it gave a median 0.8 of the measured value, and 0.65 to 1.1 for eight in ten. About a quarter of those were measured as diffusivities, which we multiplied by our own heat capacities. For 19 oxide and nitride films the median was 0.8 too, but that range was 0.5 to 1.6, and it predicted the changes between one laboratory's films no better than assuming none. In–Zn and In–Ga–Zn oxides read 0.45 to 0.75, and no oxide of Hf or Zr could be checked. Other temperatures are nearly unchecked, and the cold values can be much lower still, as Si₃N₄'s was at 100 K.", "cautions": ["Some of these results are doubtful; see the notes after them."], "at_300_k_w_per_m_k": 0.782, "along_x_y_and_z_at_300_k_w_per_m_k": [0.853, 0.883, 0.609], "by_temperature_w_per_m_k": {"100 K": 0.402, "150 K": 0.549, "200 K": 0.652, "250 K": 0.726, "300 K": 0.782, "400 K": 0.86, "500 K": 0.909, "600 K": 0.942}, "notes_on_the_results": {"cautions": ["In this cell, some interpolated modes away from Γ are imaginary, and are left out.", "In this cell, halving or doubling the Gaussian changes the value at 100 K by 10%."]}}, "dielectric_response": {"method": "Perturbation theory in r²SCAN+rVV10 by our DFT code, on a shifted 2×2×2 mesh, with the ions' part from the harmonic modes at Γ. One soft mode can dominate that part in a cell.", "known_error": "These weren't themselves checked against measurements. In 356 oxide cells both constants were a median 2% above those of a method in VASP, whose static constant erred by about 25% against measured oxides. That one was 1.6 to 1.8 times too high for five of nine films with much La or Zr, and only 0.4 to 0.6 of the four highest measured constants, those of Nb₂O₅, SrTa₂O₆, LaLuO₃ and a bismuth borate.", "electronic_dielectric_constant": 2.25, "static_dielectric_constant": 4.39, "mean_born_charges_e": {"O": -1.66, "Si": 3.25, "Zr": 3.91}}, "run_times": ["r²SCAN+rVV10 relaxation, perturbation theory with a field and Allen–Feldman sums in our DFT code (99 atoms): 717 s on 16 vCPUs (AMD EPYC)."]}